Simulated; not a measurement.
{"formula": "CsBi3Se5", "space_group": "Pnma", "property": "relaxed structure and ground state", "method": {"name": "optB86b-vdW", "program": "VASP 6.6.1", "in_general": "The crystal is relaxed with density functional theory in VASP, a plane-wave PAW code, using optB86b-vdW, a nonlocal van der Waals functional, with spin. DFT starts from a learned potential's guess (PET-MAD or PET-OMat) where that lies near the starting structure, and from the starting structure too where the guess goes far. A few collinear magnetic orders are tried wherever a moment survives, and the relaxation keeps the starting symmetry unless such an order lowers it. All this is at 0 K, for perfectly ordered crystals, without zero-point energy, spin–orbit coupling or a Hubbard U. VASP gives the energies, forces and stresses, and our own optimiser moves the atoms and the cell, with the stress corrected for the finite cutoff.", "caveats": ["Spin–orbit coupling, which is left out, may narrow or close this gap. In our tests on 266 insulators with bismuth, pooled over methods from PBE and r²SCAN to hybrids and G₀W₀, it took 0.45 eV off the gap in the median, and up to 1.7."]}, "values": {"volume_Å3_per_atom": 32.47, "density_g_per_cm3": 6.56, "formation_energy_eV_per_atom": -0.601, "band_gap_eV": 0.98, "least_direct_gap_eV": 1.07, "magnetic_order": "none"}, "structure": {"cell": {"a": 22.55, "b": 4.162, "c": 12.455}, "sites": [["Cs", "4c", 0.2123, 0.25, 0.0107], ["Bi", "4c", 0.0254, 0.25, 0.1366], ["Bi", "4c", 0.1246, 0.25, 0.6963], ["Bi", "4c", 0.4256, 0.25, 0.9076], ["Se", "4c", 0.063, 0.25, 0.9149], ["Se", "4c", 0.1568, 0.25, 0.472], ["Se", "4c", 0.2984, 0.25, 0.2549], ["Se", "4c", 0.386, 0.25, 0.694], ["Se", "4c", 0.4795, 0.25, 0.1389]], "relaxed_in": "optB86b-vdW", "starting_structure": "a measured one from the Crystallography Open Database", "before_relaxation": {"space_group": "Pnma", "cell": {"a": 22.74, "b": 4.171, "c": 12.472}, "sites": [["Cs", "4c", 0.212, 0.25, 0.0115], ["Bi", "4c", 0.0238, 0.25, 0.1366], ["Bi", "4c", 0.1237, 0.25, 0.6937], ["Bi", "4c", 0.4255, 0.25, 0.9062], ["Se", "4c", 0.0633, 0.25, 0.9154], ["Se", "4c", 0.1561, 0.25, 0.4714], ["Se", "4c", 0.3011, 0.25, 0.2526], ["Se", "4c", 0.388, 0.25, 0.6942], ["Se", "4c", 0.4808, 0.25, 0.139]]}}, "measured": ["Measured at an unlisted temperature: a = 22.740 Å, b = 4.171 Å and c = 12.472 Å (Kim et al., Chemical Communications, 2006; COD 7100873). The relaxed volume is 1.2% smaller. In the measured cell, the relaxed fractional coordinates put every atom within 0.07 Å of its measured place."], "notes_on_the_results": {"notes": ["Relaxed CsBi₃Se₅: space group Pnma, 36 atoms in the primitive cell, 32.47 Å³ per atom, 6.56 g/cm³", "Neighbours: Cs has 8 Se at 3.57 to 3.81 Å. Bi1 and Bi3 have 6 Se at 2.81 to 3.13 Å [BiSe₆ octahedron, uneven bonds, angles 84 to 93°]. Bi2 has 6 Se at 2.81 to 3.22 Å [BiSe₆ octahedron, uneven bonds, angles 81 to 96°]. Se1 has 4 Bi (1 at 2.89, 2 at 2.95 and 1 at 3.06 Å) and 1 Cs at 3.57 Å. Se2 and Se4 have 3 Bi at 2.81 to 2.97 Å and 2 Cs at 3.64 to 3.80 Å. Se3 has 2 Bi at 2.81 Å (96° apart) and 3 Cs (1 at 3.61 and 2 at 3.81 Å). Se5 has 6 Bi at 2.98 to 3.22 Å.", "Formation energy: −0.601 eV per atom, from bcc Cs (space group Im-3m), rhombohedral Bi (space group R-3m) and trigonal Se (space group P3_121).", "Magnetism: no moments survive from a start with parallel spins.", "Band gap (optB86b-vdW): 0.98 eV, indirect, from a point near k = (0, 0.17, 0.22) to the zone-boundary point k = (0, 0, 0.5). At their nearest, the two edges' k-points lie 0.29 Å⁻¹ apart. The least direct gap is 1.07 eV, at a point near k = (0, 0, 0.46). Spin–orbit coupling, which is left out, may narrow or close this gap. In our tests on 266 insulators with bismuth, pooled over methods from PBE and r²SCAN to hybrids and G₀W₀, it took 0.45 eV off the gap in the median, and up to 1.7. Here k is in the reciprocal axes of the conventional cell."]}, "run_times": {"this_calculation": ["The learned potential PET-MAD, first guess at the structure, which DFT may not use (36 atoms): 13 s on 4 vCPUs (AMD EPYC).", "VASP, optB86b-vdW single point, 2 runs (36 atoms): 3.5 min (6 k-points, spin-polarised, light settings) and 15 min (20 k-points) on 32 vCPUs.", "The learned potential PET-OMat, finite-difference Hessian to precondition DFT's relaxation (36 atoms): 14 s on 4 vCPUs (AMD EPYC).", "VASP, optB86b-vdW relaxation (36 atoms, 6 k-points, 4 steps): 9.8 min on 32 vCPUs (AMD EPYC).", "VASP, optB86b-vdW single point with band energies (36 atoms, 10 k-points, bands at 130 k-points): 66 min on 32 vCPUs (AMD EPYC).", "Together these used 50 vCPU-hours."]}}